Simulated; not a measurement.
{"series": "Fluorite oxides with 2 Al on cation sites and 1 anion vacancy, in a cell of 32 formula units, as a (001) film at -1% strain", "what_changes": "the host", "about": "These values are gathered from the members' own records, and the series may have further members that aren't given here. A pair of members is compared in the methods that have both. The methods disagree on it if two put it in opposite orders, each by more than any stated margin, and it's otherwise too close to tell if one is within that margin. Signs are counted likewise. A percentage is null where the mean size is within the margin. Agreement between methods doesn't show that they're right.", "quantities": [{"quantity": "the monoclinic (P2₁/c) phase's energy over that of the polar phase in the film's named orientation, in meV per formula unit", "methods_and_checks": ["DFT, from structures that the learned potential PET-MAD proposed. Each semilocal functional has its own relaxations, and any other method is a single point on those of r²SCAN+rVV10. A film is a bulk cell, strained from its own composition's stress-free polar phase. This phase takes its lowest orientation on that plane in r²SCAN+rVV10, while the polar one that it's set against isn't turned. The other methods mostly keep that orientation, which needn't be their lowest. The nearest checks against measurements follow, for r²SCAN+rVV10. The tetragonal phase's energy over the monoclinic's at 0 K, against the heats of that change in hot HfO2 and ZrO2: 28% too high on 2 values (mark 30%); the change is 98% off. This missed our marks. Whether the dopants with which one lab found a high remanent polarisation (Y, La, Sr, Ba, Nd, Sm and Er) favour polar over monoclinic HfO2, at 6.25%, more than those with a low one (Al, Ga, In, Mg, Co and Ni): 42 of 42 pairs go the right way. This met our marks. The order within either group wasn't tested. Which way HfO2's phases move with more Y, Sr, Ba, Mg or Ce, against experiment: 5 of 6 go the right way. This met our marks. The wrong one is Mg's."], "members": [{"member": "Hf0.5Zr0.5O2", "r²SCAN+rVV10": -22.9, "r²SCAN": -37.1, "PBEsol": -39.1, "LDA": -26.8, "HSE06": -46.2}, {"member": "HfO2", "r²SCAN+rVV10": -30.6, "r²SCAN": -45.0, "PBEsol": -45.5, "LDA": -35.1, "HSE06": -51.1}, {"member": "ZrO2", "r²SCAN+rVV10": -17.4, "r²SCAN": -31.6, "PBEsol": -34.3, "LDA": -19.8, "HSE06": -43.1}], "agreement": {"margin": 2.0, "all methods": {"on_each_member's_sign": {"agree": 3, "disagree": 0}, "on_each_pair's_order": {"agree": 3, "disagree": 0}}, "r²SCAN against r²SCAN+rVV10": {"on_each_member's_sign": {"agree": 3, "disagree": 0}, "on_each_pair's_order": {"agree": 3, "disagree": 0}, "mean_difference": -14.3, "mean_absolute_difference_as_percent_of_the_mean_size": 60.4, "mean_absolute_difference_in_changes_between_members_as_percent_of_their_mean_size": 1.5}, "PBEsol against r²SCAN+rVV10": {"on_each_member's_sign": {"agree": 3, "disagree": 0}, "on_each_pair's_order": {"agree": 3, "disagree": 0}, "mean_difference": -16.0, "mean_absolute_difference_as_percent_of_the_mean_size": 67.7, "mean_absolute_difference_in_changes_between_members_as_percent_of_their_mean_size": 15.2}, "LDA against r²SCAN+rVV10": {"on_each_member's_sign": {"agree": 3, "disagree": 0}, "on_each_pair's_order": {"agree": 3, "disagree": 0}, "mean_difference": -3.6, "mean_absolute_difference_as_percent_of_the_mean_size": 15.2, "mean_absolute_difference_in_changes_between_members_as_percent_of_their_mean_size": 15.9}, "HSE06 against r²SCAN+rVV10": {"on_each_member's_sign": {"agree": 3, "disagree": 0}, "on_each_pair's_order": {"agree": 3, "disagree": 0}, "mean_difference": -23.2, "mean_absolute_difference_as_percent_of_the_mean_size": 98.0, "mean_absolute_difference_in_changes_between_members_as_percent_of_their_mean_size": 39.4}}}, {"quantity": "the tetragonal (P4₂/nmc) phase's energy over that of the polar phase in the film's named orientation, in meV per formula unit", "methods_and_checks": ["DFT, from structures that the learned potential PET-MAD proposed. Each semilocal functional has its own relaxations, and any other method is a single point on those of r²SCAN+rVV10. A film is a bulk cell, strained from its own composition's stress-free polar phase. This phase takes its lowest orientation on that plane in r²SCAN+rVV10, while the polar one that it's set against isn't turned. The other methods mostly keep that orientation, which needn't be their lowest. The nearest checks against measurements follow, for r²SCAN+rVV10. The tetragonal phase's energy over the monoclinic's at 0 K, against the heats of that change in hot HfO2 and ZrO2: 28% too high on 2 values (mark 30%); the change is 98% off. This missed our marks. Whether the dopants with which one lab found a high remanent polarisation (Y, La, Sr, Ba, Nd, Sm and Er) favour polar over monoclinic HfO2, at 6.25%, more than those with a low one (Al, Ga, In, Mg, Co and Ni): 42 of 42 pairs go the right way. This met our marks. The order within either group wasn't tested. Which way HfO2's phases move with more Y, Sr, Ba, Mg or Ce, against experiment: 5 of 6 go the right way. This met our marks. The wrong one is Mg's."], "members": [{"member": "Hf0.5Zr0.5O2", "r²SCAN+rVV10": 14.1, "r²SCAN": 14.3, "PBEsol": 14.7, "LDA": 5.3, "HSE06": 14.4}, {"member": "HfO2", "note": "Its own record lists a doubt. The cell that is listed as tetragonal is so only on average. It has distorted with the cell's own period, and only 50% of the Hf and Zr that could have eight bonds keep them. An undistorted tetragonal phase would lie higher.", "r²SCAN+rVV10": 26.6, "r²SCAN": 25.4, "PBEsol": 26.5, "LDA": 23.7, "HSE06": 21.1}, {"member": "ZrO2", "r²SCAN+rVV10": -3.9, "r²SCAN": -0.7, "PBEsol": -2.0, "LDA": -15.0, "HSE06": 0.0}], "agreement": {"margin": 2.0, "all methods": {"on_each_member's_sign": {"agree": 2, "disagree": 0, "too_close_to_tell": 1}, "on_each_pair's_order": {"agree": 3, "disagree": 0}}, "r²SCAN against r²SCAN+rVV10": {"on_each_member's_sign": {"agree": 2, "disagree": 0, "too_close_to_tell": 1}, "on_each_pair's_order": {"agree": 3, "disagree": 0}, "mean_difference": 0.733, "mean_absolute_difference_as_percent_of_the_mean_size": 10.3, "mean_absolute_difference_in_changes_between_members_as_percent_of_their_mean_size": 14.4}, "PBEsol against r²SCAN+rVV10": {"on_each_member's_sign": {"agree": 2, "disagree": 0, "too_close_to_tell": 1}, "on_each_pair's_order": {"agree": 3, "disagree": 0}, "mean_difference": 0.8, "mean_absolute_difference_as_percent_of_the_mean_size": 5.8, "mean_absolute_difference_in_changes_between_members_as_percent_of_their_mean_size": 6.6}, "LDA against r²SCAN+rVV10": {"on_each_member's_sign": {"agree": 3, "disagree": 0}, "on_each_pair's_order": {"agree": 3, "disagree": 0}, "mean_difference": -7.6, "mean_absolute_difference_as_percent_of_the_mean_size": 51.1, "mean_absolute_difference_in_changes_between_members_as_percent_of_their_mean_size": 26.9}, "HSE06 against r²SCAN+rVV10": {"on_each_member's_sign": {"agree": 2, "disagree": 0, "too_close_to_tell": 1}, "on_each_pair's_order": {"agree": 3, "disagree": 0}, "mean_difference": -0.433, "mean_absolute_difference_as_percent_of_the_mean_size": 21.7, "mean_absolute_difference_in_changes_between_members_as_percent_of_their_mean_size": 30.8}}}, {"quantity": "the best-oriented polar phase's energy over that of the polar phase in the film's named orientation, in meV per formula unit", "methods_and_checks": ["DFT, from structures that the learned potential PET-MAD proposed. Each semilocal functional has its own relaxations, and any other method is a single point on those of r²SCAN+rVV10. A film is a bulk cell, strained from its own composition's stress-free polar phase. This phase takes its lowest orientation on that plane in r²SCAN+rVV10, while the polar one that it's set against isn't turned. The other methods mostly keep that orientation, which needn't be their lowest. The nearest checks against measurements follow, for r²SCAN+rVV10. The tetragonal phase's energy over the monoclinic's at 0 K, against the heats of that change in hot HfO2 and ZrO2: 28% too high on 2 values (mark 30%); the change is 98% off. This missed our marks. Whether the dopants with which one lab found a high remanent polarisation (Y, La, Sr, Ba, Nd, Sm and Er) favour polar over monoclinic HfO2, at 6.25%, more than those with a low one (Al, Ga, In, Mg, Co and Ni): 42 of 42 pairs go the right way. This met our marks. The order within either group wasn't tested. Which way HfO2's phases move with more Y, Sr, Ba, Mg or Ce, against experiment: 5 of 6 go the right way. This met our marks. The wrong one is Mg's."], "members": [{"member": "Hf0.5Zr0.5O2", "r²SCAN+rVV10": 0.0, "r²SCAN": 0.0, "PBEsol": 0.0, "LDA": 0.0, "HSE06": 0.0}, {"member": "HfO2", "r²SCAN+rVV10": 0.0, "r²SCAN": 0.0, "PBEsol": 0.0, "LDA": 0.0, "HSE06": 0.0}, {"member": "ZrO2", "r²SCAN+rVV10": 0.0, "r²SCAN": 0.0, "PBEsol": 0.0, "LDA": 0.0, "HSE06": 0.0}], "agreement": {"margin": 2.0, "all methods": {"on_each_member's_sign": {"agree": 0, "disagree": 0, "too_close_to_tell": 3}, "on_each_pair's_order": {"agree": 0, "disagree": 0, "too_close_to_tell": 3}}, "r²SCAN against r²SCAN+rVV10": {"on_each_member's_sign": {"agree": 0, "disagree": 0, "too_close_to_tell": 3}, "on_each_pair's_order": {"agree": 0, "disagree": 0, "too_close_to_tell": 3}, "mean_difference": 0.0, "mean_absolute_difference_as_percent_of_the_mean_size": null, "mean_absolute_difference_in_changes_between_members_as_percent_of_their_mean_size": null}, "PBEsol against r²SCAN+rVV10": {"on_each_member's_sign": {"agree": 0, "disagree": 0, "too_close_to_tell": 3}, "on_each_pair's_order": {"agree": 0, "disagree": 0, "too_close_to_tell": 3}, "mean_difference": 0.0, "mean_absolute_difference_as_percent_of_the_mean_size": null, "mean_absolute_difference_in_changes_between_members_as_percent_of_their_mean_size": null}, "LDA against r²SCAN+rVV10": {"on_each_member's_sign": {"agree": 0, "disagree": 0, "too_close_to_tell": 3}, "on_each_pair's_order": {"agree": 0, "disagree": 0, "too_close_to_tell": 3}, "mean_difference": 0.0, "mean_absolute_difference_as_percent_of_the_mean_size": null, "mean_absolute_difference_in_changes_between_members_as_percent_of_their_mean_size": null}, "HSE06 against r²SCAN+rVV10": {"on_each_member's_sign": {"agree": 0, "disagree": 0, "too_close_to_tell": 3}, "on_each_pair's_order": {"agree": 0, "disagree": 0, "too_close_to_tell": 3}, "mean_difference": 0.0, "mean_absolute_difference_as_percent_of_the_mean_size": null, "mean_absolute_difference_in_changes_between_members_as_percent_of_their_mean_size": null}}}, {"quantity": "the polar phase's gap, in eV", "methods_and_checks": ["DFT, from structures that the learned potential PET-MAD proposed. Each semilocal functional has its own relaxations, and any other method is a single point on those of r²SCAN+rVV10. A film is a bulk cell, strained from its own composition's stress-free polar phase. The gap counts a defect's level. The nearest checks against measurements follow. The HSE06 gap, against a film of Hf0.5Zr0.5O2: 6% too high on 1 value (mark 10%). This met our marks."], "members": [{"member": "Hf0.5Zr0.5O2", "r²SCAN+rVV10": 4.1, "r²SCAN": 4.12, "PBEsol": 3.64, "LDA": 3.65, "HSE06": 5.23}, {"member": "HfO2", "r²SCAN+rVV10": 4.3, "r²SCAN": 4.34, "PBEsol": 3.81, "LDA": 3.81, "HSE06": 5.45}, {"member": "ZrO2", "r²SCAN+rVV10": 4.07, "r²SCAN": 4.09, "PBEsol": 3.61, "LDA": 3.61, "HSE06": 5.19}], "agreement": {"margin": 0.03, "all methods": {"on_each_member's_sign": {"agree": 3, "disagree": 0}, "on_each_pair's_order": {"agree": 2, "disagree": 0, "too_close_to_tell": 1}}, "r²SCAN against r²SCAN+rVV10": {"on_each_member's_sign": {"agree": 3, "disagree": 0}, "on_each_pair's_order": {"agree": 2, "disagree": 0, "too_close_to_tell": 1}, "mean_difference": 0.0267, "mean_absolute_difference_as_percent_of_the_mean_size": 0.6, "mean_absolute_difference_in_changes_between_members_as_percent_of_their_mean_size": 8.7}, "PBEsol against r²SCAN+rVV10": {"on_each_member's_sign": {"agree": 3, "disagree": 0}, "on_each_pair's_order": {"agree": 2, "disagree": 0, "too_close_to_tell": 1}, "mean_difference": -0.47, "mean_absolute_difference_as_percent_of_the_mean_size": 11.3, "mean_absolute_difference_in_changes_between_members_as_percent_of_their_mean_size": 13.0}, "LDA against r²SCAN+rVV10": {"on_each_member's_sign": {"agree": 3, "disagree": 0}, "on_each_pair's_order": {"agree": 2, "disagree": 0, "too_close_to_tell": 1}, "mean_difference": -0.467, "mean_absolute_difference_as_percent_of_the_mean_size": 11.2, "mean_absolute_difference_in_changes_between_members_as_percent_of_their_mean_size": 17.4}, "HSE06 against r²SCAN+rVV10": {"on_each_member's_sign": {"agree": 3, "disagree": 0}, "on_each_pair's_order": {"agree": 2, "disagree": 0, "too_close_to_tell": 1}, "mean_difference": 1.13, "mean_absolute_difference_as_percent_of_the_mean_size": 27.3, "mean_absolute_difference_in_changes_between_members_as_percent_of_their_mean_size": 13.0}}}, {"quantity": "the barrier to uniform reversal by the tetragonal structure, in meV per formula unit", "methods_and_checks": ["DFT, from structures that the learned potential PET-MAD proposed. Each semilocal functional has its own relaxations, and any other method is a single point on those of r²SCAN+rVV10. A film is a bulk cell, strained from its own composition's stress-free polar phase. A barrier is its top over the starting state, so it leaves out the larger climb from any lower structure on the way. Barriers have no measured values. The nearest checks against measurements follow, for r²SCAN+rVV10. The steepest slope of a uniform reversal's energy against its polarisation, on the route where it's least, against the coercive fields along c of (111) HfO2 films with Ce, Y or Zr: 7.7 times as large on 5 values (mark 50%). This missed our marks. Films switch by nuclei and moving walls."], "members": [{"member": "Hf0.5Zr0.5O2", "r²SCAN+rVV10": 57.0, "r²SCAN": 53.6, "PBEsol": 51.4, "LDA": 53.6, "HSE06": 51.9}, {"member": "HfO2", "r²SCAN+rVV10": 69.2, "r²SCAN": 63.9, "PBEsol": 65.0, "LDA": 68.1, "HSE06": 63.6}, {"member": "ZrO2", "r²SCAN+rVV10": 46.2, "r²SCAN": 43.4, "PBEsol": 40.9, "LDA": 45.2, "HSE06": 41.7}], "agreement": {"margin": 2.0, "all methods": {"on_each_member's_sign": {"agree": 3, "disagree": 0}, "on_each_pair's_order": {"agree": 3, "disagree": 0}}, "r²SCAN against r²SCAN+rVV10": {"on_each_member's_sign": {"agree": 3, "disagree": 0}, "on_each_pair's_order": {"agree": 3, "disagree": 0}, "mean_difference": -3.83, "mean_absolute_difference_as_percent_of_the_mean_size": 6.7, "mean_absolute_difference_in_changes_between_members_as_percent_of_their_mean_size": 10.9}, "PBEsol against r²SCAN+rVV10": {"on_each_member's_sign": {"agree": 3, "disagree": 0}, "on_each_pair's_order": {"agree": 3, "disagree": 0}, "mean_difference": -5.03, "mean_absolute_difference_as_percent_of_the_mean_size": 8.8, "mean_absolute_difference_in_changes_between_members_as_percent_of_their_mean_size": 6.1}, "LDA against r²SCAN+rVV10": {"on_each_member's_sign": {"agree": 3, "disagree": 0}, "on_each_pair's_order": {"agree": 3, "disagree": 0}, "mean_difference": -1.83, "mean_absolute_difference_as_percent_of_the_mean_size": 3.2, "mean_absolute_difference_in_changes_between_members_as_percent_of_their_mean_size": 10.4}, "HSE06 against r²SCAN+rVV10": {"on_each_member's_sign": {"agree": 3, "disagree": 0}, "on_each_pair's_order": {"agree": 3, "disagree": 0}, "mean_difference": -5.07, "mean_absolute_difference_as_percent_of_the_mean_size": 8.8, "mean_absolute_difference_in_changes_between_members_as_percent_of_their_mean_size": 4.8}}}, {"quantity": "the barrier to uniform reversal across the cation planes, in meV per formula unit", "methods_and_checks": ["DFT, from structures that the learned potential PET-MAD proposed. Each semilocal functional has its own relaxations, and any other method is a single point on those of r²SCAN+rVV10. A film is a bulk cell, strained from its own composition's stress-free polar phase. A barrier is its top over the starting state, so it leaves out the larger climb from any lower structure on the way. Barriers have no measured values. The nearest checks against measurements follow, for r²SCAN+rVV10. The steepest slope of a uniform reversal's energy against its polarisation, on the route where it's least, against the coercive fields along c of (111) HfO2 films with Ce, Y or Zr: 7.7 times as large on 5 values (mark 50%). This missed our marks. Films switch by nuclei and moving walls."], "members": [{"member": "Hf0.5Zr0.5O2", "r²SCAN+rVV10": 135.8, "r²SCAN": 148.0, "PBEsol": 135.6, "LDA": 132.6, "HSE06": 162.3}, {"member": "HfO2", "r²SCAN+rVV10": 149.1, "r²SCAN": 162.0, "PBEsol": 148.1, "LDA": 143.9, "HSE06": 173.1}, {"member": "ZrO2", "r²SCAN+rVV10": 121.2, "r²SCAN": 133.5, "PBEsol": 122.2, "LDA": 120.0, "HSE06": 151.7}], "agreement": {"margin": 2.0, "all methods": {"on_each_member's_sign": {"agree": 3, "disagree": 0}, "on_each_pair's_order": {"agree": 3, "disagree": 0}}, "r²SCAN against r²SCAN+rVV10": {"on_each_member's_sign": {"agree": 3, "disagree": 0}, "on_each_pair's_order": {"agree": 3, "disagree": 0}, "mean_difference": 12.5, "mean_absolute_difference_as_percent_of_the_mean_size": 9.2, "mean_absolute_difference_in_changes_between_members_as_percent_of_their_mean_size": 2.5}, "PBEsol against r²SCAN+rVV10": {"on_each_member's_sign": {"agree": 3, "disagree": 0}, "on_each_pair's_order": {"agree": 3, "disagree": 0}, "mean_difference": -0.0667, "mean_absolute_difference_as_percent_of_the_mean_size": 0.5, "mean_absolute_difference_in_changes_between_members_as_percent_of_their_mean_size": 7.2}, "LDA against r²SCAN+rVV10": {"on_each_member's_sign": {"agree": 3, "disagree": 0}, "on_each_pair's_order": {"agree": 3, "disagree": 0}, "mean_difference": -3.2, "mean_absolute_difference_as_percent_of_the_mean_size": 2.4, "mean_absolute_difference_in_changes_between_members_as_percent_of_their_mean_size": 14.3}, "HSE06 against r²SCAN+rVV10": {"on_each_member's_sign": {"agree": 3, "disagree": 0}, "on_each_pair's_order": {"agree": 3, "disagree": 0}, "mean_difference": 27.0, "mean_absolute_difference_as_percent_of_the_mean_size": 19.9, "mean_absolute_difference_in_changes_between_members_as_percent_of_their_mean_size": 23.3}}}, {"quantity": "the barrier on the lowest free path found, in meV per formula unit", "methods_and_checks": ["DFT, from structures that the learned potential PET-MAD proposed. Each semilocal functional has its own relaxations, and any other method is a single point on those of r²SCAN+rVV10. A film is a bulk cell, strained from its own composition's stress-free polar phase. A barrier is its top over the starting state, so it leaves out the larger climb from any lower structure on the way. On a free path the rows of atoms needn't reverse in step, so its barrier depends on the cell's size. The main method is r²SCAN+rVV10. The other methods have only the saddle that is highest in the main one. Barriers have no measured values. The nearest checks against measurements follow, for r²SCAN+rVV10. The steepest slope of a uniform reversal's energy against its polarisation, on the route where it's least, against the coercive fields along c of (111) HfO2 films with Ce, Y or Zr: 7.7 times as large on 5 values (mark 50%). This missed our marks. Films switch by nuclei and moving walls."], "members": [{"member": "Hf0.5Zr0.5O2", "r²SCAN+rVV10": 30.6, "r²SCAN": 28.9, "PBEsol": 29.8, "LDA": 30.4, "HSE06": 27.6}, {"member": "HfO2", "note": "Its own record lists a doubt. In PET-MAD the free path passes through a structure 45 meV per formula unit below both polar states. The barrier that is given counts from the start, and the climb out of that structure is larger.", "r²SCAN+rVV10": 39.2, "r²SCAN": 40.8, "PBEsol": 37.2, "LDA": 38.3, "HSE06": 42.3}, {"member": "ZrO2", "note": "Not every route had a reversed state to search towards.", "r²SCAN+rVV10": 41.7, "r²SCAN": 41.9, "PBEsol": 36.3, "LDA": 41.1, "HSE06": 43.7}], "agreement": {"margin": 2.0, "all methods": {"on_each_member's_sign": {"agree": 3, "disagree": 0}, "on_each_pair's_order": {"agree": 2, "disagree": 0, "too_close_to_tell": 1}}, "r²SCAN against r²SCAN+rVV10": {"on_each_member's_sign": {"agree": 3, "disagree": 0}, "on_each_pair's_order": {"agree": 2, "disagree": 0, "too_close_to_tell": 1}, "mean_difference": 0.0333, "mean_absolute_difference_as_percent_of_the_mean_size": 3.1, "mean_absolute_difference_in_changes_between_members_as_percent_of_their_mean_size": 29.7}, "PBEsol against r²SCAN+rVV10": {"on_each_member's_sign": {"agree": 3, "disagree": 0}, "on_each_pair's_order": {"agree": 2, "disagree": 0, "too_close_to_tell": 1}, "mean_difference": -2.73, "mean_absolute_difference_as_percent_of_the_mean_size": 7.4, "mean_absolute_difference_in_changes_between_members_as_percent_of_their_mean_size": 41.4}, "LDA against r²SCAN+rVV10": {"on_each_member's_sign": {"agree": 3, "disagree": 0}, "on_each_pair's_order": {"agree": 3, "disagree": 0}, "mean_difference": -0.567, "mean_absolute_difference_as_percent_of_the_mean_size": 1.5, "mean_absolute_difference_in_changes_between_members_as_percent_of_their_mean_size": 6.3}, "HSE06 against r²SCAN+rVV10": {"on_each_member's_sign": {"agree": 3, "disagree": 0}, "on_each_pair's_order": {"agree": 2, "disagree": 0, "too_close_to_tell": 1}, "mean_difference": 0.7, "mean_absolute_difference_as_percent_of_the_mean_size": 7.3, "mean_absolute_difference_in_changes_between_members_as_percent_of_their_mean_size": 55.0}}}, {"quantity": "the polarisation that reverses by the tetragonal structure, in μC/cm²", "methods_and_checks": ["DFT, from structures that the learned potential PET-MAD proposed. Each semilocal functional has its own relaxations, and any other method is a single point on those of r²SCAN+rVV10. A film is a bulk cell, strained from its own composition's stress-free polar phase. The nearest checks against measurements follow, for r²SCAN+rVV10. The polarisation by the tetragonal route, against spontaneous ones inferred from Y-doped HfO2 films: 12% off on 3 values (mark 20%). This met our marks. That polarisation, against √3 times the remanent one of (111) HfO2 films with Ce, Y or Zr: 2.1 times as large on 5 values (mark 20%); the changes are 46% off; 2 of 2 go the right way. This missed our marks. A remanent value counts only the part of a film that is polar and switches."], "members": [{"member": "Hf0.5Zr0.5O2", "r²SCAN+rVV10": 47.6, "r²SCAN": 45.6, "PBEsol": 48.3, "LDA": 50.5}, {"member": "HfO2", "r²SCAN+rVV10": 49.0, "r²SCAN": 46.9, "PBEsol": 49.7, "LDA": 51.8}, {"member": "ZrO2", "r²SCAN+rVV10": 45.6, "r²SCAN": 43.4, "PBEsol": 46.2, "LDA": 48.3}], "agreement": {"margin": 0.3, "all methods": {"on_each_member's_sign": {"agree": 3, "disagree": 0}, "on_each_pair's_order": {"agree": 3, "disagree": 0}}, "r²SCAN against r²SCAN+rVV10": {"on_each_member's_sign": {"agree": 3, "disagree": 0}, "on_each_pair's_order": {"agree": 3, "disagree": 0}, "mean_difference": -2.1, "mean_absolute_difference_as_percent_of_the_mean_size": 4.4, "mean_absolute_difference_in_changes_between_members_as_percent_of_their_mean_size": 5.9}, "PBEsol against r²SCAN+rVV10": {"on_each_member's_sign": {"agree": 3, "disagree": 0}, "on_each_pair's_order": {"agree": 3, "disagree": 0}, "mean_difference": 0.667, "mean_absolute_difference_as_percent_of_the_mean_size": 1.4, "mean_absolute_difference_in_changes_between_members_as_percent_of_their_mean_size": 2.9}, "LDA against r²SCAN+rVV10": {"on_each_member's_sign": {"agree": 3, "disagree": 0}, "on_each_pair's_order": {"agree": 3, "disagree": 0}, "mean_difference": 2.8, "mean_absolute_difference_as_percent_of_the_mean_size": 5.9, "mean_absolute_difference_in_changes_between_members_as_percent_of_their_mean_size": 5.9}}}, {"quantity": "the polarisation that reverses across the cation planes, in μC/cm²", "methods_and_checks": ["DFT, from structures that the learned potential PET-MAD proposed. Each semilocal functional has its own relaxations, and any other method is a single point on those of r²SCAN+rVV10. A film is a bulk cell, strained from its own composition's stress-free polar phase. The nearest checks against measurements follow, for r²SCAN+rVV10. The polarisation by the tetragonal route, against spontaneous ones inferred from Y-doped HfO2 films: 12% off on 3 values (mark 20%). This met our marks. That polarisation, against √3 times the remanent one of (111) HfO2 films with Ce, Y or Zr: 2.1 times as large on 5 values (mark 20%); the changes are 46% off; 2 of 2 go the right way. This missed our marks. A remanent value counts only the part of a film that is polar and switches."], "members": [{"member": "Hf0.5Zr0.5O2", "r²SCAN+rVV10": 71.4, "r²SCAN": 72.6, "PBEsol": 70.6, "LDA": 71.1}, {"member": "HfO2", "r²SCAN+rVV10": 71.2, "r²SCAN": 72.5, "PBEsol": 70.4, "LDA": 70.5}, {"member": "ZrO2", "r²SCAN+rVV10": 72.1, "r²SCAN": 73.7, "PBEsol": 71.0, "LDA": 71.9}], "agreement": {"margin": 0.3, "all methods": {"on_each_member's_sign": {"agree": 3, "disagree": 0}, "on_each_pair's_order": {"agree": 2, "disagree": 0, "too_close_to_tell": 1}}, "r²SCAN against r²SCAN+rVV10": {"on_each_member's_sign": {"agree": 3, "disagree": 0}, "on_each_pair's_order": {"agree": 2, "disagree": 0, "too_close_to_tell": 1}, "mean_difference": 1.37, "mean_absolute_difference_as_percent_of_the_mean_size": 1.9, "mean_absolute_difference_in_changes_between_members_as_percent_of_their_mean_size": 44.4}, "PBEsol against r²SCAN+rVV10": {"on_each_member's_sign": {"agree": 3, "disagree": 0}, "on_each_pair's_order": {"agree": 2, "disagree": 0, "too_close_to_tell": 1}, "mean_difference": -0.9, "mean_absolute_difference_as_percent_of_the_mean_size": 1.3, "mean_absolute_difference_in_changes_between_members_as_percent_of_their_mean_size": 33.3}, "LDA against r²SCAN+rVV10": {"on_each_member's_sign": {"agree": 3, "disagree": 0}, "on_each_pair's_order": {"agree": 2, "disagree": 0, "too_close_to_tell": 1}, "mean_difference": -0.4, "mean_absolute_difference_as_percent_of_the_mean_size": 0.6, "mean_absolute_difference_in_changes_between_members_as_percent_of_their_mean_size": 55.6}}}]}